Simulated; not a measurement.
{"formula": "Ni2HfSn", "space_group": "Fm-3m", "property": "electron–phonon coupling and superconductivity", "method": {"name": "Harmonic phonons and their coupling to the electrons by linear response in r²SCAN, without spin–orbit coupling, and then the isotropic Eliashberg equations, with an assumed μ* of 0.13, the conventional value (arXiv:cond-mat/9604124), which we take at the phonons' root mean square energy", "program": "dft", "known_error": "In our tests on 39 superconductors it gave 0.3 to 5.5 times the measured transition temperature, and typically 1.3 times, on 20 its λ was typically 1.5 times the value inferred from experiment, and a few metals that hardly superconduct, or don't, got transitions of up to 12 K."}, "notes": ["The mesh of phonons stands for a supercell 13 Å wide. The electrons' smearing of 0.4 eV, with which the phonons were calculated, can hide a weak charge-density wave. For the sums over the Fermi surface, the phonons and their coupling were interpolated onto a much denser mesh.", "In our test, V and two compounds of Ni got three to five times their measured transitions, and other crystals that are rich in V, Cr or Ni may too.", "Our own script gets the gap at 0 K, which is Δ and not 2Δ, from the isotropic transition by Mitrović's fit, the coherence length from that gap, and the penetration depth from λ and the plasma energy, as means over directions for a crystal without defects.", "The remaining notes are on the crystal's structure and ground state.", "A real form can lie above another if it is made at high pressure or temperature. DFT can also misrank two forms, as r²SCAN puts rutile above anatase, and hcp Co above bcc."], "structure": {"cell": {"a": 6.227}, "sites": [["Ni", "8c", 0.25, 0.25, 0.25], ["Hf", "4a", 0, 0, 0], ["Sn", "4b", 0.5, 0.5, 0.5]], "relaxed_in": "r²SCAN", "starting_structure": "a measured one from the Crystallography Open Database"}, "values": {"electron_phonon_coupling_lambda": 0.52, "lambda_by_the_element_that_moves": {"Ni": 0.32, "Hf": 0.11, "Sn": 0.1}, "three_lowest_branches_share_of_lambda_percent": 63, "most_strongly_coupled_share_of_the_zone_that_gives_half_of_lambda_percent": 42, "superconducting_temperature_K": 0.98, "superconducting_temperature_at_other_mu_star_K": {"0.10": 1.6, "0.16": 0.53}, "superconducting_temperature_anisotropic_K": 1.0, "superconducting_temperature_by_mcmillans_formula_K": 1.1, "superconducting_temperature_by_allen_and_dynes_formula_K": 1.1, "superconducting_gap_meV": 0.15, "gap_spread_percent": 58, "london_penetration_depth_nm": 59, "coherence_length_nm": 430, "sommerfeld_coefficient_with_phonon_enhancement_mJ_per_K2_per_mol_of_formula_units": 6.5, "states_of_both_spins_at_fermi_level_per_eV_per_atom": 0.45, "plasma_energy_eV": 4.1, "root_mean_square_fermi_speed_1e6_m_per_s": 0.47, "coupling_weighted_logarithmic_mean_phonon_energy_meV": 10, "coupling_weighted_root_mean_square_phonon_energy_meV": 12, "lambda_times_mean_square_phonon_energy_meV2": 78, "phonon_energy_below_which_half_of_lambda_lies_meV": 9.5, "highest_phonon_energy_meV": 24}, "measured": ["Measured: Sommerfeld coefficient 1.59 mJ/(K²·mol of atoms) (Heusler)."], "ground_state": {"method": "r²SCAN", "program": "dft", "energy_above_hull_meV_per_atom": 71, "magnetic_order": "none"}, "notes_on_the_results": {"notes": ["The anisotropic transition temperature is from equations that let the gap vary over the Fermi surface, and follow the density of states away from the Fermi level. At a quarter of that temperature, the middle 90% of the states at the Fermi level have gaps of 0.10 to 0.18 meV, a spread of 58% of their mean.", "With an eighth of the points on the mesh for the Fermi surface, λ comes out within 1%, and the transition within 0.1 K. The full mesh's density of states is within 3% of the converged one. The phonons' own mesh wasn't refined. The phonons were calculated directly at none of the wavevectors that would double the primitive cell, so an instability there could be missed.", "The remaining notes are on the crystal's structure and ground state.", "Another structure of this formula, one from OQMD in space group P6_3/mmc, lies 25 meV per atom below the crystal."]}, "run_times": {"this_property": ["r²SCAN single point (4 atoms, 5×5×5 k-mesh): 4 s on 4 vCPUs (AMD EPYC).", "r²SCAN relaxation, 2 runs (4 atoms, 2 steps): 6 s (9×9×9 k-mesh) and 11 s (15×15×15 k-mesh) on 4 vCPUs (AMD EPYC).", "r²SCAN DFPT electron–phonon coupling with its ground state, Boltzmann resistivity and Eliashberg equations (4 atoms, 9×9×9 k-mesh, 3×3×3 q-mesh, 22×22×22 fine k- and q-mesh): 6.7 min on 16 vCPUs (AMD EPYC).", "Together these used 1.8 vCPU-hours."]}}